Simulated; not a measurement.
{"formula": "Ti2WFe", "space_group": "P4/mmm", "property": "magnetocrystalline anisotropy and orbital moments", "method": {"name": "r²SCAN with spin–orbit coupling, in the projected form, by second variation, summed by tetrahedra", "program": "dft", "known_error": "On 20 ferromagnetic metals in our tests, given their measured structures and orders, it had the measured easy direction for 16 and the anisotropy constant within a factor of two for 10, but another order can reverse its sign. r²SCAN has no unique form for spins that can tilt. On 60 random magnets with small cells, in the DFT code but with smearing, older PAW data and coarser k-meshes, the spin–orbit part in its multicollinear form, which we trust less, differed from the projected form's by a median of 21%, and had the other sign for 6. In the projected form, second variation came within 10% of self-consistent runs for 56 of the 58 of those that had both."}, "notes": ["With so heavy an element, second variation can be a third off a self-consistent result.", "The anisotropy is for 0 K, and includes the dipolar energy. We haven't tested the orbital moments against measurements.", "The remaining notes are on the crystal's structure and ground state.", "r²SCAN puts the magnetic metals Cr, Fe and Co too low in energy beside many of their compounds, so one that has been made can seem unstable, most of all where that element is among its competing phases.", "r²SCAN can give a metal moments that are too large, or that the real one lacks, and can choose the wrong order."], "structure": {"cell": {"a": 3.084, "c": 6.216}, "sites": [["Ti", "2g", 0, 0, 0.2621], ["W", "1c", 0.5, 0.5, 0], ["Fe", "1d", 0.5, 0.5, 0.5]], "relaxed_in": "r²SCAN", "starting_structure": "a calculated one from the Alexandria database"}, "values": {"anisotropy_constant_MJ_per_m3": 1.13, "anisotropy_energy_meV_per_magnetic_atom": 0.42, "easy_axis": "c", "direction_is_clear_of_the_k_point_error": true, "orbital_moments_μB": {"spins along c": {"Ti": -0.035, "Fe": 0.056}, "spins along a": {"Ti": -0.031, "Fe": 0.073}}}, "ground_state": {"method": "r²SCAN", "program": "dft", "energy_above_hull_meV_per_atom": 121, "magnetic_order": "antiferromagnetic"}, "notes_on_the_results": {"notes": ["In the calculated order, spins are parallel out to 6.17 Å, and opposed in all of the Fe–Fe pairs at 6.22 Å and in none at 6.90 Å. The real crystal's pattern can be another.", "Spin–orbit coupling is added to the collinear state by second variation. In r²SCAN the spin moments within atomic spheres are Ti ±0.48, Fe ±2.06 μB. The magnetic atoms are taken to be those of Fe.", "The easy axis is c. Spins at right angles to it, along a, cost 0.42 meV per magnetic atom more, so K = 1.13 MJ/m³, to within about 0.13 from the k-points and how they are summed.", "In meV per magnetic atom, the energy along a less that along c is made of +0.354 from spin–orbit coupling in second variation with smearing, +0.080 from removing the smearing and −0.017 from the dipolar fields between the atoms (without a sample's shape). Half the change in each element's spin–orbit energy is Ti −0.108, W +0.289, Fe −0.107. That splits what two elements cause together equally between them, and would add up to the first part if second order were exact. Here the shares add up to +0.075, which is far from it, so they are at best a rough guide to which element causes the anisotropy.", "Orbital moments are means over a site's atoms, projected on orthogonalised (Löwdin) atomic orbitals, in second variation, and positive where parallel to the atom's spin.", "The dipolar part is summed over the spin density of the run without spin–orbit coupling. It leaves out each atom's field on itself, taking an atom to be all the points that lie nearest to it. With touching spheres as the atoms, it would be −0.01 meV per magnetic atom, in place of −0.02.", "In its projected form, r²SCAN sees the spin density only along the direction that is being tested, so a tilt of the spins away from that direction has no exchange field.", "By the DFT code's own check, second variation's spin–orbit part may be off even in sign, through terms of higher order in the coupling or too coarse a k-mesh.", "The finest k-mesh has 7,776 points. The directions' energies are summed on it by tetrahedra, which have no smearing but converge more slowly with the k-mesh. The density, the spin and orbital moments and the elements' shares have a Gaussian smearing of 0.1 eV. The PAW data and the cutoff, of 561 eV, are the defaults of the DFT code."]}, "run_times": {"this_property": ["r²SCAN single point (8 atoms, 288 k-points, spin-polarised): 33 s on 4 vCPUs (Intel Xeon).", "NumPy and SciPy, dipolar sum over the spin density: 5 s on 4 vCPUs (Intel Xeon).", "r²SCAN single point with force-theorem magnetic anisotropy, continued from the converged state, 2 runs (8 atoms, 288 k-points, spin-polarised): 3.9 min (2,304-point k-mesh for the non-self-consistent bands) and 16 min (7,776-point k-mesh for the non-self-consistent bands) on 4 vCPUs (Intel Xeon).", "Together these used 81 vCPU-minutes."]}}